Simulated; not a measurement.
{"formula": "Ba4In2O7", "space_group": "Cmcm", "property": "one free layer's structure and bands, and the energy to peel it off the crystal", "method": {"name": "r²SCAN+rVV10, with HSE06 for the gap that is marked so", "program": "dft", "known_error": "In our tests its exfoliation energies lay within the wide scatter of measurements for three crystals and 35% under the one measurement for a fourth, the gaps of 11 monolayers were on average a fifth narrower than tunnelling spectra give on a substrate (which itself narrows them), and the ionisation energies of three dichalcogenides were within 0.15 eV of the usual values on a substrate, so that with the narrow gaps their affinities came out 0.4 to 0.6 eV too large, while wide-gap BN's ionisation energy was 1.5 eV too small. Those tests were all without HSE06."}, "notes": ["The layer's values leave out spin–orbit coupling.", "The layer was relaxed with about 14 Å of vacuum between its images, keeping its symmetry, and wasn't tested for distortions or unstable vibrations. Its cell is converged to about 0.3% by its stress, with any steps made between relaxations in fixed cells.", "The space group and the ground state are the bulk crystal's, as are the sizes of the errors in the later notes, though their warnings about the method hold for the layer too.", "The remaining notes are on the crystal's structure and ground state.", "The gap of an oxide of Zn, Cd, In or tetravalent Sn in r²SCAN+rVV10 is often half the real one."], "caution": "Some of these results are doubtful; see the notes after them.", "values": {"exfoliation_energy_meV_per_Å2": 27.3, "exfoliation_energy_meV_per_atom": 37, "layer_band_gap_eV": 1.45, "layer_gap_is_direct": null, "layer_least_direct_gap_eV": 1.54, "layer_least_direct_gap_at": "Γ", "layer_band_gap_hse06_eV": 2.14, "layer_ionisation_energy_eV": 3.01, "layer_electron_affinity_eV": 1.56, "layer_magnetic_order": "none", "layer_thickness_between_outermost_nuclei_Å": 11.26, "layer_strain_when_freed_percent": {"least": 0.3, "greatest": 0.4}, "layer_spacing_in_the_crystal_Å": 13.91, "shortest_contact_between_layers_Å": 3.56}, "structure": {"free_layer": {"layer_group_in_its_standard_setting": "pmma", "cell": {"a": 5.92, "b": 5.936, "gamma": 90.0}, "columns": ["element", "x", "y", "height_Å"], "atoms": [["Ba", 0.5, 0.75, -5.185], ["Ba", 0.0, 0.25, -5.165], ["Ba", 0.5, 0.75, -1.472], ["Ba", 0.0, 0.25, -1.343], ["Ba", 0.0, 0.75, 1.343], ["Ba", 0.5, 0.25, 1.472], ["Ba", 0.0, 0.75, 5.165], ["Ba", 0.5, 0.25, 5.185], ["In", 0.0, 0.75, -3.463], ["In", 0.5, 0.25, -3.069], ["In", 0.5, 0.75, 3.069], ["In", 0.0, 0.25, 3.463], ["O", 0.0, 0.75, -5.629], ["O", 0.2584, 0.0083, -3.578], ["O", 0.2584, 0.4917, -3.578], ["O", 0.7416, 0.0083, -3.578], ["O", 0.7416, 0.4917, -3.578], ["O", 0.0, 0.75, -1.269], ["O", 0.5, 0.25, -1.01], ["O", 0.5, 0.75, 1.01], ["O", 0.0, 0.25, 1.269], ["O", 0.2584, 0.5083, 3.578], ["O", 0.2584, 0.9917, 3.578], ["O", 0.7416, 0.5083, 3.578], ["O", 0.7416, 0.9917, 3.578], ["O", 0.0, 0.25, 5.629]], "relaxed_in": "r²SCAN+rVV10"}, "bulk_crystal": {"cell": {"a": 5.9, "b": 27.827, "c": 5.913}, "sites": [["Ba", "4c", 0, 0.0483, 0.25], ["Ba", "4c", 0, 0.1857, 0.25], ["Ba", "4c", 0, 0.3135, 0.25], ["Ba", "4c", 0, 0.4473, 0.25], ["In", "4c", 0, 0.611, 0.25], ["In", "4c", 0, 0.8754, 0.25], ["O", "4c", 0, 0.5369, 0.25], ["O", "4c", 0, 0.7941, 0.25], ["O", "4c", 0, 0.9545, 0.25], ["O", "16h", 0.2429, 0.3714, 0.5068]], "relaxed_in": "r²SCAN+rVV10", "starting_structure": "a calculated one from the Alexandria database"}}, "ground_state": {"method": "r²SCAN+rVV10", "program": "dft", "energy_above_hull_meV_per_atom": 89, "magnetic_order": "none"}, "notes_on_the_results": {"notes": ["The crystal's layers may have a better stacking, from which peeling would take more, but the search for it didn't settle.", "The layer's gap comes out indirect, with its valence top at S and its conduction bottom at Γ, but by under 0.1 eV, too little for the method to settle.", "In HSE06, by the DFT code, at the same positions and without spin–orbit coupling, the layer's gap is 2.14 eV, indirect by 0.21 eV. The crystal's gap in HSE06 is 2.89 eV.", "The shortest contact between the crystal's layers is Ba–Ba, which may be partly a chemical bond, unlike those in the van der Waals crystals of our tests.", "The remaining notes are on the crystal's structure and ground state.", "Learned potentials relaxed some other structures of this formula and put them higher, and DFT didn't calculate them, so one may still be lower."]}, "run_times": {"this_property": ["r²SCAN+rVV10 single point, 4 runs (26 atoms): from 27 s (32 k-points) to 32 s (16 k-points, cell with vacuum) on 4 vCPUs (AMD EPYC), summing to 1.9 min.", "r²SCAN+rVV10 single point, 24 runs (26 atoms, 32 k-points): 8 to 15 s each on 16 vCPUs (AMD EPYC), summing to 4.7 min.", "r²SCAN+rVV10 relaxation in a fixed cell, 4 runs (26 atoms, 16 k-points, cell with vacuum): from 17 s (5 steps) to 24 s (8 steps) on 16 vCPUs (AMD EPYC), summing to 77 s.", "r²SCAN+rVV10 single point with band energies, 2 runs (26 atoms, 16 k-points, cell with vacuum): 17 s (bands at 16 k-points) and 29 s (bands at 41 k-points) on 16 vCPUs (AMD EPYC).", "HSE06 single point with band energies, 2 runs (26 atoms): 36 s (36 k-points, bands at 2 k-points) and 44 s (12 k-points, bands at 5 k-points, cell with vacuum) on 32 vCPUs (AMD EPYC).", "Together these used 2.6 vCPU-hours."]}}